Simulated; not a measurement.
{"property": "hyperfine couplings of a paramagnetic defect, as ESR and ENDOR would see them", "host": "zinc-blende GaAs", "formula": "GaAs", "defect": "Cu on a site of Ga next to Ga on a site of As", "symbol": "Cu_Ga–Ga_As", "charge": -1, "spin_S": "1/2", "method": "HSE06 in the plane-wave PAW program VASP 6.6.1 (a patched build), in a supercell at a fixed spin. The starting structure and the spin came from an earlier search over sites, shapes and spins, in r²SCAN and HSE06 in our DFT code.", "no_result": "Its calculation didn't finish. So it has no couplings here, which says nothing of the real defect's.", "run_times": ["an HSE06 relaxation and hyperfine couplings in VASP, with no result as it passed its time limit: 60,004 s on 32 vCPUs (AMD EPYC)."]}